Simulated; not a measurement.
{"formula": "BaNbSbO6", "space_group": "P-31c", "property": "point defect", "of": {"defect": "W on Sb's site"}, "method": {"name": "r²SCAN supercell at one k-point, searched from several starting structures in PBEsol, relaxed in VASP, given its energies by single points in our DFT code, corrected for its size, and set against HSE06's band edges", "program": "VASP 6.6.1 for the supercells' structures, with our DFT code for their energies, our DFT code for the band edges and the permittivity, and pydefect 0.10.1 for the correction", "known_error": "Twenty donors' levels were 0.15 eV from measured ones on average, but the seven deeper than 0.1 eV were 0.4 off and the worst 1.4; formation energies were 0.5 eV off for Schottky and Frenkel pairs, nearly all in halides, and a like calculation of neutral oxygen vacancies was 0.8 eV off. All those tests but the oxygen vacancies' had VASP's energies for the supercells, and not our DFT code's. The cells weren't relaxed again in our DFT code, which would usually change the energies only slightly. A capture's relaxation and emission peak are more sensitive to that."}, "notes": ["Charges from +1 to −1 were calculated, in a supercell of 72 atoms whose images lie 10.7 Å apart. There, at one mean-value k-point, away from Γ, VASP relaxed ten defect structures with PBEsol, and then, with r²SCAN, the best at each charge that the defect held. A relaxation stops, often at its first step in the second functional, once it is predicted to gain under 4 meV more in the first or 8 meV in the second, and that gain is counted. One that runs out of steps may have up to 50 meV left. The size correction (after Kumagai and Oba) uses a static permittivity of 12.2 to 15.5 by axis.", "Where W has a partly filled d or f shell, its levels are less sure, since r²SCAN misplaces such a shell.", "Only the nearest neighbours are listed, so longer bonds may be left out. In such a compound of Nb, HSE06's gap may be too wide as well as too narrow, and the levels' depths err with it. The edges' error also passes into the formation energies of charged states, and of those with a shallow or localised carrier.", "Spin–orbit coupling is left out, though it is strong in the 5d shell of W, so any level or spin that involves that shell is less sure.", "The remaining notes are on the crystal's structure and ground state.", "In a wide-gap oxide of Ti, V, Nb, Ta, Mo or W, the gap in r²SCAN is typically 0 to 15% below the measured edge of absorption, by our tests."], "caution": "Some of these results are doubtful; see the notes after them.", "values": {"host_band_gap_eV": 4.21, "stable_charges": [1, 0], "further_charges_may_be_stable": true, "transition_levels": [{"charges": "+1/0", "above_valence_band_eV": 3.48, "below_conduction_band_eV": 0.73, "kind": "electron localised at the defect"}], "formation_energy_with_fermi_level_at_valence_band_top_eV": {"+1": -2.88, "0": 0.6, "-1": 5.44}, "formation_energy_with_fermi_level_in_mid_gap_eV": -0.77, "growth_for_these_energies": {"favours_the_defect": "most", "chemical_potentials_from_elements_at_0_K_eV": {"W": -4.25, "Sb": -1.13}, "in_equilibrium_with": ["the phases into which the crystal would decompose, in its place", "solid BaNb₂O₆ from the Materials Project", "solid BaSb₂O₆ from the Materials Project", "solid BaWO₄ from the Materials Project", "solid NbSbO₄ from the Materials Project"]}, "unpaired_electrons": {"+1": 0, "0": 1}, "capture_of_a_carrier": {"charge_before": 0, "captures": "hole", "zero_phonon_line_eV": 3.48, "relaxation_energy_eV": 0.96, "mean_phonon_energy_meV": 75, "huang_rhys_factor": null, "classical_barrier_to_nonradiative_capture_eV": 1.66, "emission_peak_if_radiative_eV": 2.52, "emission_width_at_300_K_eV": 0.67}}, "structure": {"cell": {"a": 5.368, "c": 11.401}, "sites": [["Ba", "2b", 0, 0, 0], ["Nb", "2c", "1/3", "2/3", 0.25], ["Sb", "2d", "2/3", "1/3", 0.25], ["O", "12i", 0.0012, 0.393, 0.6523]], "relaxed_in": "r²SCAN", "starting_structure": "a calculated one from the Alexandria database"}, "ground_state": {"method": "r²SCAN", "program": "our DFT code", "energy_above_hull_meV_per_atom": 47, "magnetic_order": "none"}, "notes_on_the_results": {"notes": ["Aligned by the mean electrostatic potential, HSE06's valence-band top lies 0.77 eV below r²SCAN's, and its conduction-band bottom 0.35 eV above r²SCAN's, whose gap is 3.08 eV with the supercell's settings. These values leave out spin–orbit coupling, which hardly changes the ground state's gap. Unless it is said below, a deep level stays put while those edges move, so its depth changes by that edge's shift.", "The formation energies and levels are from single points in our DFT code with r²SCAN, at the same k-point, on the structures that VASP relaxed: the perfect cell's and the defect's at charges of +1, 0 and −1, and also as the trapped electron distorts it. The elements' energies are our DFT code's too, as the chemical potentials are. The structures, the spins, the orbitals that decide which states count and the relaxation that follows a capture are VASP's. So are r²SCAN's own gap and band edges above, and the energy by which the perfect crystal traps a carrier, which therefore compares only roughly with the energies here.", "At the level (+1/0) the electron is localised on a single W (one with 6 O neighbours). Its energy is taken from the orbital that it fills, in the distorted cell with that orbital empty, since r²SCAN would spread it out, and moves with the conduction-band bottom from r²SCAN to HSE06. It isn't known whether the defect can turn negative, since no starting structure put a second electron into the first one's distortion.", "At a charge of +1, it has 6 O at 1.93 Å, where Sb had 6 O at 1.99 Å. At a charge of 0 the defect has the localised electron. 68% of its orbital is on one W. The W's 6 bonds to O, of 1.93 Å, change by between −0.04 and +0.13 Å.", "At a charge of −1 it or the atoms near it can rearrange, but the best such structure that was found misses being stable by 0.64 eV where it comes nearest: it has 6 O at 1.87 to 2.14 Å, where Sb had 6 O at 1.99 Å.", "These energies put the crystal 47 meV per atom above its competing phases of other formulas, so it is taken as level with them, which narrows the chemical potentials' range or fixes them.", "At a charge of 0 the defect can capture a hole from the valence-band top, which frees 3.48 eV. The atoms then move, by 8.6 amu^½ Å in mass-weighted distance, and give 0.96 eV to phonons, so the emission peaks at 2.52 eV. Of that relaxation, 0.37 eV is the correction for the cell's size, mostly for the ions' polarisation beyond it. The motion and its forces are only those within the cell. By the forces that set off that motion, the phonons' mean energy is 75 meV, and so the Huang–Rhys factor is 13. That makes the band 0.63 eV wide at half its height in the cold, and 0.67 eV at 300 K. The two states' parabolas cross 1.7 eV up, which is the classical barrier to capture without light. Any error in HSE06's gap passes into these energies. Stiff modes rule the phonons' mean energy, and far softer ones the atoms' motion, so that Huang–Rhys factor can't be trusted. This isn't the light of a transition within W's own d or f shells, which wasn't calculated. The hole is taken from its band's edge, though by this method it first traps itself in this crystal, by 0.80 eV, which would lower the zero-phonon line by as much. In our tests in GaN, this method's emission peaks were 0.15 to 0.9 eV too low.", "Whether the perfect crystal traps an electron as deeply isn't known.", "O₂ is taken as no richer than at 1000 K and 1 bar, and all else is at 0 K. With the Fermi level less than 2.88 eV above the valence-band top its energy is below zero, so it would form until it had pushed the Fermi level back."]}, "run_times": {"this_property": ["Our DFT code, r²SCAN single point (18 atoms, 48 k-points): 11 s on 4 vCPUs (AMD EPYC).", "Our DFT code, HSE06 single point (18 atoms, 32 k-points): 29 s on 16 vCPUs (AMD EPYC).", "Our DFT code, r²SCAN single point with band energies (18 atoms, 75 k-points, bands at 4 k-points): 9 s on 4 vCPUs (AMD EPYC).", "Our DFT code, r²SCAN DFPT Γ-point phonons, permittivity and Born charges with their ground state (18 atoms, 48 k-points, further k-points of its own for the field's response): 33 s on 16 vCPUs (AMD EPYC).", "pydefect, finite-size charge corrections, 16 runs: 2 to 4 s each on 4 vCPUs, summing to 39 s.", "Our DFT code, r²SCAN single point, 5 runs (72 atoms, 1 k-point): from 22 s to 1.7 min (spin-polarised) on 4 vCPUs (Intel Xeon), summing to 4.6 min.", "Our DFT code, r²SCAN single point with band energies (18 atoms, 75 k-points, bands at 14 k-points): 11 s on 4 vCPUs (Intel Xeon).", "Its runs, timed or not, include those on the perfect crystal, and any on an element, but not those behind its hull of competing phases."]}}